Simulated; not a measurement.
{"formula": "RhPd2Cu", "space_group": "R3m", "property": "orbital make-up of the electronic states", "method": {"name": "r²SCAN, with Löwdin's projections of the states", "program": "our DFT code", "known_error": "In our tests on 61 crystals, our DFT code and VASP agreed within 0.05 eV on a centre and 1 point on a share nine times in ten, but another choice of orbitals often changes a share by 10 to 60% of itself, and typically moves a centre by 0.1 eV, or by 0.3 for an early metal's d and 0.7 for a metal's p."}, "notes": ["Our DFT code projects the states on free atoms' orbitals, made orthogonal by Löwdin's method, and our own script averages over energy, so counts and shares are approximate.", "A shell's centre is the mean energy of the middle 80% of its filled states, over all its element's atoms, and its marks are the means around their 10% and 90% points. Its count includes its share of the bonds, so a formally empty shell has one too.", "Energies are from the Fermi level, and states are counted down to −12 eV. A shell may have gaps between its marks, so its centre is a mean and needn't be a level. Weight in a distant band can pull a mark far out, and the centre too.", "Densities of states are of both spins, and are converged to about 5%, except beside narrow peaks and in dips. Those at the Fermi level are averaged over about 0.1 eV, so beside a steep edge they take in its tail.", "The rest of the states lies in shells that aren't named, such as most elements' outer s, or in no orbital, as between the atoms. Most metals' empty p shells aren't projected on, so their neighbours' counts and shares take in part of that weight.", "The remaining notes are on the crystal's structure and ground state.", "r²SCAN can give a metal moments that are too large, or that the real one lacks, and can choose the wrong order."], "caution": "The crystal's structure or ground state is in some doubt; see the notes after the results.", "values": {"filled_shells": {"Rh 4d": {"electrons_per_atom": 8.2, "centre_eV": -2.64, "lower_mark_eV": -5.0, "upper_mark_eV": -0.4}, "Pd 4d": {"electrons_per_atom": 9.3, "centre_eV": -2.86, "lower_mark_eV": -5.0, "upper_mark_eV": -0.7}, "Cu 3d": {"electrons_per_atom": 9.8, "centre_eV": -2.22, "lower_mark_eV": -3.8, "upper_mark_eV": -1.0}}, "states_at_the_fermi_level_per_eV_per_atom": 1.04, "mean_states_per_eV_per_atom_in_ranges_from_the_fermi_level": {"−1.5 to 0 eV": 1.62, "−0.3 to 0 eV": 1.26, "0 to 0.3 eV": 0.71, "0 to 1.5 eV": 0.52}, "shares_at_the_fermi_level_percent": {"Pd 4d": 43, "Rh 4d": 42, "Cu 3d": 6, "the rest": 9}, "states_at_the_fermi_level_per_eV_per_atom_of_its_element": {"Rh 4d": 1.73, "Pd 4d": 0.9, "Cu 3d": 0.27}}, "structure": {"cell": {"a": 2.719, "c": 26.161}, "sites": [["Rh", "3a", 0, 0, 0], ["Pd", "3a", 0, 0, 0.2467], ["Pd", "3a", 0, 0, 0.4197], ["Cu", "3a", 0, 0, 0.833]], "relaxed_in": "r²SCAN", "starting_structure": "a calculated one from the Alexandria database"}, "ground_state": {"method": "r²SCAN", "program": "our DFT code", "energy_above_hull_meV_per_atom": 92, "magnetic_order": "ferromagnetic", "kind_of_order_is_decided_in_this_method": false}, "notes_on_the_results": {"notes": ["Within 1.5 eV of the Fermi level the density of states, per eV and atom and averaged over about 0.1 eV, is highest (2.11) at the lower end of that range. Within 1.5 eV of the Fermi level it is lowest (0.28) at the upper end of that range.", "The remaining notes are on the crystal's structure and ground state.", "The magnetic order is undecided, since the lowest states are too close to rank with confidence.", "The ground state leaves out spin–orbit coupling, which is strong on Rh, and can change or remove the moments, and with them the order and any gap."]}, "run_times": {"this_property": ["Our DFT code, r²SCAN single point with density of states, 2 runs (4 atoms, 28×28×28 k-mesh for the density of states, spin-polarised): 59 s (15×15×15 k-mesh) and 2.0 min (23×23×23 k-mesh) on 16 vCPUs (AMD EPYC)."]}}